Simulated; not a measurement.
{"formula": "FeS", "space_group": "P4/nmm", "property": "phonon spectrum", "method": {"name": "harmonic phonons by finite displacements in r²SCAN+rVV10", "program": "The DFT code for the forces and phonopy 4.13 for the interpolation, with our own scripts for the force constants and sums", "known_error": "In our tests of r²SCAN on magnetic insulators, mostly with a U, the highest optical frequency at Γ, without any longitudinal shift, was typically 1% from the measured one and at worst 35% (17 crystals), and the entropy, which lacks the spins' part, up to 22% too low (4)."}, "notes": ["The force constants are from frozen waves at 6 distinct wavevectors, on a superlattice that is at least 7 Å across.", "Its magnetic state has less symmetry than its space group, as has any distortion that comes with it, which can split modes, and where it makes two kinds of one named point, the softer is listed.", "The sums over the modes are given whether or not the crystal survives to each temperature, and leave out anharmonicity, thermal expansion and the spins' part.", "An instability between the calculated wavevectors could be missed, as could a weak one to a uniform strain.", "The Debye temperature is that of a Debye spectrum with the same mean frequency, and can lie far from the usual one, which rests on the sound waves.", "The dispersion's lines are in the reciprocal axes of the conventional cell, and run from Γ up to the wave that doubles the primitive cell. A point with * is interpolated, which is least sure for the lowest branches, and can make a real mode imaginary. On a superlattice under 10 Å across, a low mode with * can be off by half or more, as one was in our test of HfVGe. The moments make some equivalent directions unlike. Each line is only one of those, and its indices don't say which. Here the interpolation may well make the lowest modes too soft. Without the LO–TO splitting, its longitudinal modes may be too low at ζ = 0, and any interpolated point is less sure.", "Wavevectors q are in the reciprocal axes of the conventional cell.", "The remaining notes are on the crystal's structure and ground state.", "In square sheets of Fe in tetrahedra, r²SCAN gives moments that are too large, and often a gap. Real crystals with such sheets are mostly metals, with smaller moments or, as in FeSe and LiFeAs, no magnetic order.", "r²SCAN+rVV10 can choose the wrong magnetic order, or give one to a crystal that really has none."], "caution": "Some of these results are doubtful; see the notes after them.", "structure": {"origin_choice": 2, "cell": {"a": 3.824, "c": 5.024}, "sites": [["Fe", "2a", 0.75, 0.25, 0], ["S", "2c", 0.25, 0.25, 0.2506]], "relaxed_in": "r²SCAN+rVV10", "starting_structure": "a measured one from the Crystallography Open Database"}, "values": {"has_imaginary_modes": false, "highest_frequency_cm-1": 355, "optical_frequencies_at_gamma_cm-1": [155, 185, 188, 296, 296, 337, 341, 352, 353], "frequencies_at_zone_boundary_cm-1": {"Z": [39, 42, 60, 153, 181, 189, 283, 297, 341, 349, 350, 350], "R": [80, 80, 134, 134, 209, 209, 307, 307, 327, 327, 338, 338], "M": [83, 94, 176, 176, 193, 213, 287, 306, 313, 318, 347, 349], "A": [85, 105, 176, 176, 192, 213, 281, 310, 311, 323, 343, 350], "X": [90, 90, 134, 134, 209, 209, 302, 302, 328, 328, 340, 340]}, "dispersion_cm-1": {"(ζ, 0, 0)": {"ζ = 0": [0, 0, 0, 155, 185, 188, 296, 296, 337, 341, 352, 353], "ζ = 1/8*": [28, 39, 47, 158, 187, 188, 291, 303, 338, 339, 349, 351], "ζ = 1/4*": [54, 73, 83, 159, 192, 195, 288, 311, 333, 339, 340, 348], "ζ = 3/8*": [76, 92, 110, 151, 202, 205, 290, 319, 319, 334, 340, 343], "ζ = 1/2": [90, 90, 134, 134, 209, 209, 302, 302, 328, 328, 340, 340]}, "(ζ, ζ, 0)": {"ζ = 0": [0, 0, 0, 155, 185, 188, 296, 296, 337, 341, 352, 353], "ζ = 1/8*": [31, 32, 81, 158, 187, 187, 294, 299, 338, 341, 345, 351], "ζ = 1/4*": [59, 62, 147, 165, 184, 194, 293, 307, 325, 327, 348, 349], "ζ = 3/8*": [78, 85, 172, 178, 183, 206, 300, 303, 313, 315, 349, 350], "ζ = 1/2": [83, 94, 176, 176, 193, 213, 287, 306, 313, 318, 347, 349]}, "(0, 0, ζ)": {"ζ = 0": [0, 0, 0, 155, 185, 188, 296, 296, 337, 341, 352, 353], "ζ = 1/8*": [15, 16, 22, 155, 184, 188, 294, 296, 337, 343, 352, 352], "ζ = 1/4*": [27, 29, 42, 154, 183, 188, 289, 297, 338, 346, 351, 351], "ζ = 3/8*": [36, 38, 55, 153, 181, 189, 285, 297, 340, 349, 350, 351], "ζ = 1/2": [39, 42, 60, 153, 181, 189, 283, 297, 341, 349, 350, 350]}}, "density_of_states": {"bin_width_cm-1": 20, "percent_of_modes": [0, 1, 3, 8, 6, 1, 2, 5, 6, 10, 6, 0, 0, 0, 8, 12, 15, 15]}, "mean_frequency_cm-1": 231, "mean_frequency_by_element_cm-1": {"Fe": 198, "S": 263}, "debye_temperature_of_the_mean_frequency_K": 443, "widest_gap_cm-1": 68, "branch_groups": [{"branches": 6, "range_cm-1": [0, 213], "kinetic_energy_percent": {"Fe": 70, "S": 30}}, {"branches": 6, "range_cm-1": [281, 355], "kinetic_energy_percent": {"S": 70, "Fe": 30}}], "zero_point_energy_meV_per_atom": 42.9, "vibrational_free_energy_meV_per_atom": {"50 K": 42, "100 K": 40, "200 K": 26, "298 K": 2, "600 K": -112, "1000 K": -321}, "vibrational_entropy_J_per_K_mol_atoms": {"50 K": 2.7, "100 K": 8.1, "200 K": 19.0, "298 K": 27.3, "600 K": 43.7, "1000 K": 56.2}, "isochoric_heat_capacity_J_per_K_mol_atoms": {"50 K": 4.8, "100 K": 11.6, "200 K": 19.5, "298 K": 22.2, "600 K": 24.2, "1000 K": 24.7}, "isochoric_specific_heat_at_298_K_J_per_g_K": 0.504, "mean_on_site_force_constant_N_per_m": {"Fe": 162, "S": 148}, "rms_displacement_along_one_axis_at_298_K_Å": null, "rms_displacement_along_one_axis_at_0_K_Å": null, "rms_displacement_by_axis_at_298_K_Å": null}, "measured": ["Measured: Debye temperature 257 K (tetragonal anti-PbO type, single crystal, calorimetric, relaxation calorimetry).", "Measured on FeS (troilite, P-62c): heat capacity 50.5 J/(mol K) (298.15 K).", "Measured on FeS (P-62c): heat capacity 50.5 J/(mol K), or 25.25 J/(K·mol of atoms) (298.15 K, evaluated compilation).", "Measured on FeS (α, iron-rich pyrrhotite): heat capacity 50.5 J/(mol K).", "Measured on FeS (pyrrhotite): standard entropy 60.3 J/(mol K) (298 K).", "Measured on FeS (phase not stated): standard entropy 60.32 J/(mol K) (298 K).", "Measured on FeS (pyrrhotite-α): standard entropy 60.29 J/(mol K) (298 K)."], "ground_state": {"method": "r²SCAN+rVV10", "program": "dft", "energy_above_hull_meV_per_atom": 0, "magnetic_order": "antiferromagnetic"}, "notes_on_the_results": {"notes": ["No Born charges could be had, so the LO–TO splitting is left out near Γ, and the top of each band of modes may be too low. So may the highest frequency, and any gap between the bands may be too wide or not be real.", "No mode is imaginary at the wavevectors that were calculated. Between them the interpolation dips to 11i cm⁻¹ in a few modes, which is probably its own error. Calculated directly at q = (1/8, 1/8, 0), where it gave 9i, the lowest mode is 29 cm⁻¹.", "The zone's boundary is listed only where a wave doubles the cell. The softest mode there has 65% of its kinetic energy on Fe and 35% on S, and moves the atoms mostly perpendicular to c.", "The displacements are unsettled and may be far off, and the sums at 50 to 200 K are less sure than the rest, since they rest on the longest waves, which the interpolation makes too soft.", "The forces are those of its calculated antiferromagnetic order at 0 K.", "The remaining notes are on the crystal's structure and ground state.", "Its volume ends 8% larger than in the measured structure from which it began, which is beyond the usual error.", "Only estimates put some other structures of this formula higher, so one may still be lower. They rest partly on stored DFT results in the DFT code's r²SCAN, shifted by a fit to the scale of the DFT code's r²SCAN+rVV10, and partly on structures that a learned potential relaxed, and DFT didn't.", "In its magnetic order, a distortion strains the crystal by up to 2.0%, which is averaged out in the structure that is given."]}, "run_times": {"this_property": ["r²SCAN+rVV10 single point, 20 runs (spin-polarised): from 7 s (8 atoms, 384 k-points) to 2.3 min (64 atoms, 40 k-points) on 16 vCPUs (AMD EPYC), summing to 11 min.", "PBEsol+U single point (8 atoms, 72 k-points, spin-polarised): 6 s on 4 vCPUs (AMD EPYC).", "PBEsol+U relaxation (8 atoms, 72 k-points, spin-polarised, 8 steps): 10 s on 4 vCPUs (AMD EPYC).", "PBEsol+U relaxation (8 atoms, 245 k-points, spin-polarised, 2 steps): 7 s on 16 vCPUs (AMD EPYC).", "PBEsol+U single point with band energies, 2 runs (8 atoms, 245 k-points, spin-polarised): 8 s (bands at 25 k-points) and 14 s (bands at 81 k-points) on 4 vCPUs (AMD EPYC).", "PBEsol+U DFPT permittivity and Born charges with their ground state (8 atoms, 144 k-points, 288-point k-mesh for the field's response in a reduced basis, 800-point k-mesh for the sum of the electric susceptibility, spin-polarised): 2.4 min on 16 vCPUs (AMD EPYC).", "PBEsol+U DFPT permittivity and Born charges with their ground state (8 atoms, 600 k-points, 600-point k-mesh for the field's response in a reduced basis, 960-point k-mesh for the sum of the electric susceptibility, spin-polarised): 4.9 min on 32 vCPUs (AMD EPYC).", "phonopy, phonon spectrum and thermal properties from given force constants (4 atoms): 2 s on 4 vCPUs (AMD EPYC).", "phonopy, phonon density of states from given force constants (4 atoms): 2 s on 4 vCPUs (AMD EPYC).", "phonopy, phonon dispersion from given force constants (4 atoms): 2 s on 4 vCPUs (AMD EPYC).", "Together these used 6.3 vCPU-hours."]}}